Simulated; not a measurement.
{"formula": "CaLaAgTe3", "space_group": "P2_1/m", "property": "electric field gradients and quadrupole couplings", "method": {"name": "r²SCAN+rVV10", "program": "dft", "known_error": "In our tests on 74 crystals, 83 quadrupole couplings of various elements lay typically 10% from the measured ones, and within 25% four times in five, though small ones can be far off."}, "notes": ["The gradients are for atoms at rest. Vzz is the tensor's principal value of largest size. A coupling is the size of eQVzz/h, for the isotope's tabulated quadrupole moment Q (Stone, IAEA, INDC(NDS)-0833, 2021). A site's number counts its element's sites in the structure's order.", "Spin–orbit coupling is left out, which can move the gradients at and beside Te. In our tests it moved some heavy elements' by next to nothing, and Bi's in Bi₂Se₃ by over half.", "The remaining notes are on the crystal's structure and ground state.", "r²SCAN+rVV10 puts Cu's and Ag's filled d levels too high, so such a compound's gap is typically 0.6 to 1.1 eV too narrow, and can close.", "With spin–orbit coupling a gap in r²SCAN+rVV10 is usually too narrow, so it needn't be nearer the real one than the gap without."], "caution": "Some of these results are doubtful; see the notes after them.", "structure": {"cell": {"a": 8.74, "b": 4.39, "c": 10.256, "beta": 101.99}, "sites": [["Ag", "2e", 0.0807, 0.25, 0.0792], ["Ca", "2e", 0.2039, 0.25, 0.7716], ["La", "2e", 0.6833, 0.25, 0.6711], ["Te", "2e", 0.0602, 0.25, 0.3502], ["Te", "2e", 0.5873, 0.25, 0.3442], ["Te", "2e", 0.7359, 0.25, 0.988]], "relaxed_in": "r²SCAN+rVV10", "starting_structure": "a calculated one from the Open Quantum Materials Database"}, "values": {"sites": {"Ag": {"Vzz_1e21_V_per_m2": 1.69, "asymmetry": 0.53}, "Ca": {"Vzz_1e21_V_per_m2": -1.39, "asymmetry": 0.32, "isotope": "43Ca", "quadrupole_coupling_size_MHz": 1.37, "highest_NQR_line_MHz": 0.29}, "La": {"Vzz_1e21_V_per_m2": 1.2, "asymmetry": 0.78, "Vzz_axis": "at 65° to its shortest bond (to Te)", "isotope": "139La", "quadrupole_coupling_size_MHz": 5.99, "highest_NQR_line_MHz": 1.2}, "Te1": {"Vzz_1e21_V_per_m2": 15.9, "asymmetry": 0.05}, "Te2": {"Vzz_1e21_V_per_m2": -4.01, "asymmetry": 0.21}, "Te3": {"Vzz_1e21_V_per_m2": -20.8, "asymmetry": 0.9}}}, "ground_state": {"method": "r²SCAN+rVV10", "program": "dft", "energy_above_hull_meV_per_atom": 62, "magnetic_order": "none"}, "notes_on_the_results": {"notes": ["Where the asymmetry is near 1, Vzz's sign and axis say little."]}, "run_times": {"this_property": ["r²SCAN+rVV10 single point with electric field gradients (12 atoms, 100 k-points): 14 s on 16 vCPUs (AMD EPYC)."]}}